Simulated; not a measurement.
{"series": "Si on Al in AlP", "what_changes": "the dopant's concentration, and with it the shape of its ordered array", "about": "These values are gathered from the members' own records, and the series may have further members that aren't given here. A pair of members is compared in the methods that have both. The methods disagree on it if two put it in opposite orders, each by more than any stated margin, and it's otherwise too close to tell if one is within that margin. Signs are counted likewise. A percentage is null where the mean size is within the margin. Agreement between methods doesn't show that they're right.", "quantities": [{"quantity": "free electrons for each dopant, with holes negative", "methods_and_checks": ["Plane-wave PAW calculations in VASP 6.6.1 (our patched build) of ordered supercells with the undoped lattice, on r²SCAN's structures (with rVV10 in a layered host), with no spin–orbit coupling. Our own script unfolds their bands onto the host's."], "members": [{"member": "1.56% of the Al sites (3.8×10²⁰ cm⁻³)", "HSE06": 1.0, "r²SCAN": 1.0, "TASK": 1.0, "LAK": 1.0}, {"member": "3.12% of the Al sites (7.6×10²⁰ cm⁻³)", "HSE06": 1.0, "r²SCAN": 1.0, "TASK": 1.0, "LAK": 1.0}, {"member": "6.25% of the Al sites (1.5×10²¹ cm⁻³)", "HSE06": 1.0, "r²SCAN": 1.0, "TASK": 1.0, "LAK": 1.0}], "agreement": {"margin": 0.15, "all methods": {"on_each_member's_sign": {"agree": 3, "disagree": 0}, "on_each_pair's_order": {"agree": 0, "disagree": 0, "too_close_to_tell": 3}}, "r²SCAN against HSE06": {"on_each_member's_sign": {"agree": 3, "disagree": 0}, "on_each_pair's_order": {"agree": 0, "disagree": 0, "too_close_to_tell": 3}, "mean_difference": 0.0, "mean_absolute_difference_as_percent_of_the_mean_size": 0.0, "mean_absolute_difference_in_changes_between_members_as_percent_of_their_mean_size": null}, "TASK against HSE06": {"on_each_member's_sign": {"agree": 3, "disagree": 0}, "on_each_pair's_order": {"agree": 0, "disagree": 0, "too_close_to_tell": 3}, "mean_difference": 0.0, "mean_absolute_difference_as_percent_of_the_mean_size": 0.0, "mean_absolute_difference_in_changes_between_members_as_percent_of_their_mean_size": null}, "LAK against HSE06": {"on_each_member's_sign": {"agree": 3, "disagree": 0}, "on_each_pair's_order": {"agree": 0, "disagree": 0, "too_close_to_tell": 3}, "mean_difference": 0.0, "mean_absolute_difference_as_percent_of_the_mean_size": 0.0, "mean_absolute_difference_in_changes_between_members_as_percent_of_their_mean_size": null}}}, {"quantity": "the change in the gap between the host's band edges, at the undoped lattice, in eV", "methods_and_checks": ["Plane-wave PAW calculations in VASP 6.6.1 (our patched build) of ordered supercells with the undoped lattice, on r²SCAN's structures (with rVV10 in a layered host), with no spin–orbit coupling. Our own script unfolds their bands onto the host's. None of these functionals has the carriers' dynamical screening, which narrows a real doped crystal's gap, and only the hybrid has part of their exchange. The gap's narrowing by carriers missed our check: for Si in β-Ga₂O₃ and Zn in GaAs, HSE06 gave only about 12% of that inferred from measurements, and the meta-GGAs about 5%. For 11 isovalent dopants in tetrahedral hosts and In₂O₃, HSE06's change of gap, with the lattice free, always had the measured sign, and a median error of 0.02 eV, or 18% (15 to 34% in the meta-GGAs). It missed our check on the differences between one host's dopants. The array's shape matters. For 147 dopants in two shapes of cell, scaled to one concentration, r²SCAN's change of gap differed by a median of 0.012 eV (28% of it), and for one in ten by over 0.04 eV, or more than its own size. The edges are the host's own, at Γ and at X, and each is the mean of any states that the dopant splits, at one k-point of the cell. Its own states, a split-off one or another valley may lie further into the gap."], "members": [{"member": "1.56% of the Al sites (3.8×10²⁰ cm⁻³)", "HSE06": -0.04, "r²SCAN": -0.025, "TASK": -0.048, "LAK": -0.029}, {"member": "3.12% of the Al sites (7.6×10²⁰ cm⁻³)", "HSE06": -0.043, "r²SCAN": -0.025, "TASK": -0.066, "LAK": -0.03}, {"member": "6.25% of the Al sites (1.5×10²¹ cm⁻³)", "HSE06": -0.074, "r²SCAN": -0.034, "TASK": -0.104, "LAK": -0.041}], "agreement": {"margin": 0.01, "all methods": {"on_each_member's_sign": {"agree": 3, "disagree": 0}, "on_each_pair's_order": {"agree": 0, "disagree": 0, "too_close_to_tell": 3}}, "r²SCAN against HSE06": {"on_each_member's_sign": {"agree": 3, "disagree": 0}, "on_each_pair's_order": {"agree": 0, "disagree": 0, "too_close_to_tell": 3}, "mean_difference": 0.0243, "mean_absolute_difference_as_percent_of_the_mean_size": 46.5, "mean_absolute_difference_in_changes_between_members_as_percent_of_their_mean_size": 73.5}, "TASK against HSE06": {"on_each_member's_sign": {"agree": 3, "disagree": 0}, "on_each_pair's_order": {"agree": 2, "disagree": 0, "too_close_to_tell": 1}, "mean_difference": -0.0203, "mean_absolute_difference_as_percent_of_the_mean_size": 38.9, "mean_absolute_difference_in_changes_between_members_as_percent_of_their_mean_size": 64.7}, "LAK against HSE06": {"on_each_member's_sign": {"agree": 3, "disagree": 0}, "on_each_pair's_order": {"agree": 2, "disagree": 0, "too_close_to_tell": 1}, "mean_difference": 0.019, "mean_absolute_difference_as_percent_of_the_mean_size": 36.3, "mean_absolute_difference_in_changes_between_members_as_percent_of_their_mean_size": 64.7}}}, {"quantity": "the change in the gap once the lattice is free, in eV", "methods_and_checks": ["Plane-wave PAW calculations in VASP 6.6.1 (our patched build) of ordered supercells with the undoped lattice, on r²SCAN's structures (with rVV10 in a layered host), with no spin–orbit coupling. Our own script unfolds their bands onto the host's. None of these functionals has the carriers' dynamical screening, which narrows a real doped crystal's gap, and only the hybrid has part of their exchange. The gap's narrowing by carriers missed our check: for Si in β-Ga₂O₃ and Zn in GaAs, HSE06 gave only about 12% of that inferred from measurements, and the meta-GGAs about 5%. For 11 isovalent dopants in tetrahedral hosts and In₂O₃, HSE06's change of gap, with the lattice free, always had the measured sign, and a median error of 0.02 eV, or 18% (15 to 34% in the meta-GGAs). It missed our check on the differences between one host's dopants. The array's shape matters. For 147 dopants in two shapes of cell, scaled to one concentration, r²SCAN's change of gap differed by a median of 0.012 eV (28% of it), and for one in ten by over 0.04 eV, or more than its own size. The edges are the host's own, at Γ and at X, and each is the mean of any states that the dopant splits, at one k-point of the cell. Its own states, a split-off one or another valley may lie further into the gap. To that is added the undoped host's change of gap, in r²SCAN, under the strain that would free the doped cell."], "members": [{"member": "1.56% of the Al sites (3.8×10²⁰ cm⁻³)", "HSE06": -0.045, "r²SCAN": -0.03, "TASK": -0.054, "LAK": -0.034}, {"member": "3.12% of the Al sites (7.6×10²⁰ cm⁻³)", "HSE06": -0.053, "r²SCAN": -0.036, "TASK": -0.076, "LAK": -0.04}, {"member": "6.25% of the Al sites (1.5×10²¹ cm⁻³)", "HSE06": -0.094, "r²SCAN": -0.054, "TASK": -0.124, "LAK": -0.061}], "agreement": {"margin": 0.01, "all methods": {"on_each_member's_sign": {"agree": 3, "disagree": 0}, "on_each_pair's_order": {"agree": 2, "disagree": 0, "too_close_to_tell": 1}}, "r²SCAN against HSE06": {"on_each_member's_sign": {"agree": 3, "disagree": 0}, "on_each_pair's_order": {"agree": 2, "disagree": 0, "too_close_to_tell": 1}, "mean_difference": 0.024, "mean_absolute_difference_as_percent_of_the_mean_size": 37.5, "mean_absolute_difference_in_changes_between_members_as_percent_of_their_mean_size": 51.0}, "TASK against HSE06": {"on_each_member's_sign": {"agree": 3, "disagree": 0}, "on_each_pair's_order": {"agree": 2, "disagree": 0, "too_close_to_tell": 1}, "mean_difference": -0.0207, "mean_absolute_difference_as_percent_of_the_mean_size": 32.3, "mean_absolute_difference_in_changes_between_members_as_percent_of_their_mean_size": 42.9}, "LAK against HSE06": {"on_each_member's_sign": {"agree": 3, "disagree": 0}, "on_each_pair's_order": {"agree": 2, "disagree": 0, "too_close_to_tell": 1}, "mean_difference": 0.019, "mean_absolute_difference_as_percent_of_the_mean_size": 29.7, "mean_absolute_difference_in_changes_between_members_as_percent_of_their_mean_size": 44.9}}}, {"quantity": "the Fermi level's depth into the conduction band, in eV", "methods_and_checks": ["Plane-wave PAW calculations in VASP 6.6.1 (our patched build) of ordered supercells with the undoped lattice, on r²SCAN's structures (with rVV10 in a layered host), with no spin–orbit coupling. Our own script unfolds their bands onto the host's. The rise of the absorption edge, or of the Fermi level over the valence edge, missed our check: for 10 donors in oxides and GaN, HSE06's was always above the measured one, by a median of 0.24 eV, or 82%, and the meta-GGAs' by 0.23 to 0.29 eV. It had the right order in 39 of the 41 pairs of one lab's samples that differ by over 0.05 eV. Between two shapes of cell, for 120 donors and acceptors in r²SCAN, the dopant's effect on the Fermi level differed by a median of 0.006 eV (2% of its depth), and for one in ten by over 0.04 eV (9%). Its effect on the mass differed by under 4% of the mass for nine in ten."], "members": [{"member": "1.56% of the Al sites (3.8×10²⁰ cm⁻³)", "HSE06": 0.232, "r²SCAN": 0.22, "TASK": 0.229, "LAK": 0.195}, {"member": "3.12% of the Al sites (7.6×10²⁰ cm⁻³)", "HSE06": 0.343, "r²SCAN": 0.324, "TASK": 0.341, "LAK": 0.289}, {"member": "6.25% of the Al sites (1.5×10²¹ cm⁻³)", "HSE06": 0.497, "r²SCAN": 0.467, "TASK": 0.502, "LAK": 0.417}], "agreement": {"margin": 0.03, "all methods": {"on_each_member's_sign": {"agree": 3, "disagree": 0}, "on_each_pair's_order": {"agree": 3, "disagree": 0}}, "r²SCAN against HSE06": {"on_each_member's_sign": {"agree": 3, "disagree": 0}, "on_each_pair's_order": {"agree": 3, "disagree": 0}, "mean_difference": -0.0203, "mean_absolute_difference_as_percent_of_the_mean_size": 5.7, "mean_absolute_difference_in_changes_between_members_as_percent_of_their_mean_size": 6.8}, "TASK against HSE06": {"on_each_member's_sign": {"agree": 3, "disagree": 0}, "on_each_pair's_order": {"agree": 3, "disagree": 0}, "mean_difference": 0.0, "mean_absolute_difference_as_percent_of_the_mean_size": 0.9, "mean_absolute_difference_in_changes_between_members_as_percent_of_their_mean_size": 3.0}, "LAK against HSE06": {"on_each_member's_sign": {"agree": 3, "disagree": 0}, "on_each_pair's_order": {"agree": 3, "disagree": 0}, "mean_difference": -0.057, "mean_absolute_difference_as_percent_of_the_mean_size": 16.0, "mean_absolute_difference_in_changes_between_members_as_percent_of_their_mean_size": 16.2}}}, {"quantity": "the electrons' optical mass, in free electron masses", "methods_and_checks": ["Plane-wave PAW calculations in VASP 6.6.1 (our patched build) of ordered supercells with the undoped lattice, on r²SCAN's structures (with rVV10 in a layered host), with no spin–orbit coupling. Our own script unfolds their bands onto the host's. The masses missed our check against measured plasma energies: for 10 pairs of host and dopant, HSE06's median error was 32%, and the meta-GGAs' 19 to 34%. In HSE06, Mo in In₂O₃ got no mass, and counts as a miss. P in Ge was within 1%, Sn in In₂O₃ about 10% too light, C in GaAs 45% too heavy, and Nb in SrTiO₃ 65% too light. Two labs' masses for Al in ZnO themselves differ by a factor of 1.8. Between two shapes of cell, for 120 donors and acceptors in r²SCAN, the dopant's effect on the Fermi level differed by a median of 0.006 eV (2% of its depth), and for one in ten by over 0.04 eV (9%). Its effect on the mass differed by under 4% of the mass for nine in ten."], "members": [{"member": "1.56% of the Al sites (3.8×10²⁰ cm⁻³)", "HSE06": 0.379, "r²SCAN": 0.398, "TASK": 0.385, "LAK": 0.437}, {"member": "3.12% of the Al sites (7.6×10²⁰ cm⁻³)", "HSE06": 0.419, "r²SCAN": 0.441, "TASK": 0.424, "LAK": 0.478}, {"member": "6.25% of the Al sites (1.5×10²¹ cm⁻³)", "HSE06": 0.463, "r²SCAN": 0.491, "TASK": 0.469, "LAK": 0.527}], "agreement": {"margin": 0.04, "all methods": {"on_each_member's_sign": {"agree": 3, "disagree": 0}, "on_each_pair's_order": {"agree": 2, "disagree": 0, "too_close_to_tell": 1}}, "r²SCAN against HSE06": {"on_each_member's_sign": {"agree": 3, "disagree": 0}, "on_each_pair's_order": {"agree": 2, "disagree": 0, "too_close_to_tell": 1}, "mean_difference": 0.023, "mean_absolute_difference_as_percent_of_the_mean_size": 5.5, "mean_absolute_difference_in_changes_between_members_as_percent_of_their_mean_size": 10.7}, "TASK against HSE06": {"on_each_member's_sign": {"agree": 3, "disagree": 0}, "on_each_pair's_order": {"agree": 2, "disagree": 0, "too_close_to_tell": 1}, "mean_difference": 0.00567, "mean_absolute_difference_as_percent_of_the_mean_size": 1.3, "mean_absolute_difference_in_changes_between_members_as_percent_of_their_mean_size": 1.2}, "LAK against HSE06": {"on_each_member's_sign": {"agree": 3, "disagree": 0}, "on_each_pair's_order": {"agree": 2, "disagree": 0, "too_close_to_tell": 1}, "mean_difference": 0.0603, "mean_absolute_difference_as_percent_of_the_mean_size": 14.4, "mean_absolute_difference_in_changes_between_members_as_percent_of_their_mean_size": 7.1}}}, {"quantity": "the electrons' optical mass over that of the undoped host's rigid bands with as many, less one, in %", "methods_and_checks": ["Plane-wave PAW calculations in VASP 6.6.1 (our patched build) of ordered supercells with the undoped lattice, on r²SCAN's structures (with rVV10 in a layered host), with no spin–orbit coupling. Our own script unfolds their bands onto the host's. Between two shapes of cell, for 120 donors and acceptors in r²SCAN, the dopant's effect on the Fermi level differed by a median of 0.006 eV (2% of its depth), and for one in ten by over 0.04 eV (9%). Its effect on the mass differed by under 4% of the mass for nine in ten."], "members": [{"member": "1.56% of the Al sites (3.8×10²⁰ cm⁻³)", "HSE06": 2.0, "r²SCAN": 3.0, "TASK": 4.0, "LAK": 5.0}, {"member": "3.12% of the Al sites (7.6×10²⁰ cm⁻³)", "HSE06": 3.0, "r²SCAN": 5.0, "TASK": 5.0, "LAK": 7.0}, {"member": "6.25% of the Al sites (1.5×10²¹ cm⁻³)", "HSE06": 5.0, "r²SCAN": 8.0, "TASK": 7.0, "LAK": 9.0}], "agreement": {"margin": 8.0, "all methods": {"on_each_member's_sign": {"agree": 0, "disagree": 0, "too_close_to_tell": 3}, "on_each_pair's_order": {"agree": 0, "disagree": 0, "too_close_to_tell": 3}}, "r²SCAN against HSE06": {"on_each_member's_sign": {"agree": 0, "disagree": 0, "too_close_to_tell": 3}, "on_each_pair's_order": {"agree": 0, "disagree": 0, "too_close_to_tell": 3}, "mean_difference": 2.0, "mean_absolute_difference_as_percent_of_the_mean_size": null, "mean_absolute_difference_in_changes_between_members_as_percent_of_their_mean_size": null}, "TASK against HSE06": {"on_each_member's_sign": {"agree": 0, "disagree": 0, "too_close_to_tell": 3}, "on_each_pair's_order": {"agree": 0, "disagree": 0, "too_close_to_tell": 3}, "mean_difference": 2.0, "mean_absolute_difference_as_percent_of_the_mean_size": null, "mean_absolute_difference_in_changes_between_members_as_percent_of_their_mean_size": null}, "LAK against HSE06": {"on_each_member's_sign": {"agree": 0, "disagree": 0, "too_close_to_tell": 3}, "on_each_pair's_order": {"agree": 0, "disagree": 0, "too_close_to_tell": 3}, "mean_difference": 3.67, "mean_absolute_difference_as_percent_of_the_mean_size": null, "mean_absolute_difference_in_changes_between_members_as_percent_of_their_mean_size": null}}}, {"quantity": "the lattice's mean linear strain over the dopants' density, in Å³", "methods_and_checks": ["r²SCAN in VASP 6.6.1 (our patched build): the stress of an ordered supercell, relaxed at the undoped lattice, over the host's stiffness. Against measured lattices, for 17 dopants in Si, Ge, diamond, GaAs, GaSb and two oxides, the median error in the strain over the dopants' density was 0.25 Å³, or 9%, with every sign right, which passed our check. In those oxides, Nb's in SrTiO₃ was 1% too large, and Sn's in In₂O₃ 37% too small. It has no layered host."], "members": [{"member": "1.56% of the Al sites (3.8×10²⁰ cm⁻³)", "r²SCAN": -2.59}, {"member": "3.12% of the Al sites (7.6×10²⁰ cm⁻³)", "r²SCAN": -2.53}, {"member": "6.25% of the Al sites (1.5×10²¹ cm⁻³)", "r²SCAN": -2.44}]}]}